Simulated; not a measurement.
{"series": "A molecule breaks one of a surface atom's bonds (the etchant: H₂O₂; the proton's relay: none; the surface: Si(100)-(2×1), with one H on each dimer atom; the site: 1; the atom's end groups: H; the atom's bonds to the solid: 3; the atom's replaced neighbours: 3 Ge; the kind of bond: one to the solid)", "what_changes": "the bond", "about": "These values are gathered from the members' own records, and the series may have further members that aren't given here. A pair of members is compared in the methods that have both. The methods disagree on it if two put it in opposite orders, each by more than any stated margin, and it's otherwise too close to tell if one is within that margin. Signs are counted likewise. A percentage is null where the mean size is within the margin. Agreement between methods doesn't show that they're right.", "quantities": [{"quantity": "the reaction energy, in eV", "methods_and_checks": ["Plane-wave PAW DFT on slabs in the DFT code, with no zero-point terms. A learned potential proposed the structures, r²SCAN+rVV10 converged them, and any other method is a single point on those. Where 17 saddles from the same search were set against experiments, mostly for small molecules on silicon and metals, r²SCAN+rVV10's energy from the gas was off by 0.38 eV on average (70% of their mean size), and too low in 16. Against seven measured activation energies of eliminations from silanes, halodisilanes and germanes in the gas, r²SCAN+rVV10 with zero-point terms was off by 0.18 eV on average (8%), and missed our mark on the changes between like reactions (0.28 eV off, or about 100% of their mean size). On those molecules ωB97M-V (7%) and CCSD(T) (5%) met our marks. The highest step of one atom's removal didn't predict the measured activation energies of eight whole etches of Si and SiO₂, and missed our mark. Three of those, all by halogens or their atoms, had a stage for which no path to a stable product was found, and the other five were off by 0.8 eV on average (about 80%). RPBE has no dispersion term, so can put a state that dispersion binds, as it does a large adsorbed molecule, far too high. The methods' agreement is therefore also counted without it."], "members": [{"member": "to *Ge (a back bond)", "note": "Its own record lists a doubt. A search for the etchant's first reaction there has a record of its own.", "r²SCAN+rVV10": -3.74, "HSE06-D3(BJ)": -3.55, "rev-vdW-DF2": -3.47, "RPBE": -2.8, "ωB97M-V": -3.76}, {"member": "to *GeH (a dimer bond)", "note": "Its own record lists a doubt. A search for the etchant's first reaction there has a record of its own.", "r²SCAN+rVV10": -4.64, "HSE06-D3(BJ)": -4.5, "rev-vdW-DF2": -4.37, "RPBE": -3.77, "ωB97M-V": -4.66}], "agreement": {"margin": 0.03, "all methods but RPBE": {"on_each_member's_sign": {"agree": 2, "disagree": 0}, "on_each_pair's_order": {"agree": 1, "disagree": 0}}, "all methods": {"on_each_member's_sign": {"agree": 2, "disagree": 0}, "on_each_pair's_order": {"agree": 1, "disagree": 0}}, "HSE06-D3(BJ) against r²SCAN+rVV10": {"on_each_member's_sign": {"agree": 2, "disagree": 0}, "on_each_pair's_order": {"agree": 1, "disagree": 0}, "mean_difference": 0.165, "mean_absolute_difference_as_percent_of_the_mean_size": 3.9, "mean_absolute_difference_in_changes_between_members_as_percent_of_their_mean_size": 5.6}, "rev-vdW-DF2 against r²SCAN+rVV10": {"on_each_member's_sign": {"agree": 2, "disagree": 0}, "on_each_pair's_order": {"agree": 1, "disagree": 0}, "mean_difference": 0.27, "mean_absolute_difference_as_percent_of_the_mean_size": 6.4, "mean_absolute_difference_in_changes_between_members_as_percent_of_their_mean_size": 0.0}, "ωB97M-V against r²SCAN+rVV10": {"on_each_member's_sign": {"agree": 2, "disagree": 0}, "on_each_pair's_order": {"agree": 1, "disagree": 0}, "mean_difference": -0.02, "mean_absolute_difference_as_percent_of_the_mean_size": 0.5, "mean_absolute_difference_in_changes_between_members_as_percent_of_their_mean_size": 0.0}, "RPBE against r²SCAN+rVV10": {"on_each_member's_sign": {"agree": 2, "disagree": 0}, "on_each_pair's_order": {"agree": 1, "disagree": 0}, "mean_difference": 0.905, "mean_absolute_difference_as_percent_of_the_mean_size": 21.6, "mean_absolute_difference_in_changes_between_members_as_percent_of_their_mean_size": 7.8}}}]}